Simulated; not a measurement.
{"formula": "ScMo2Al", "space_group": "P4mm", "property": "optical response and colour of a metal", "method": {"name": "r²SCAN", "program": "dft", "known_error": "In our tests on 21 metals, its reflectance near 633 nm missed the measured one by 4 percentage points in the median, but by 19 to 28 in copper, TiN and AuAl₂, and in an earlier test by 38 in VN."}, "notes": ["The spectrum is that of independent particles, without local fields or spin–orbit coupling. The free electrons' damping isn't calculated, but taken as 0.1 eV. The transitions between bands are smeared by 0.1 eV, and their lifetimes, which would smooth peaks and dips, are left out.", "A reflectance is a flat surface's at normal incidence, and the colour is that of its mirror reflection in daylight. They and ε are means over polarisations. The film is free-standing and has that mean ε, and the sunlight is AM1.5G. The sphere is far smaller than the wavelength, and a value for a range is a mean over photon energy.", "The lowest plasmon is taken as the first energy at which ε₁ rises through zero with an ε₂ under 2, or under 5 if that zero is sharp. The strongest peak of energy loss can lie far higher. Over 8 eV ε₁ often grazes zero, so the plasmon can be many eV wide, and another zero could have counted. Its energy hasn't been tested against measurement."], "structure": {"cell": {"a": 3.233, "c": 6.499}, "sites": [["Sc", "1a", 0, 0, 0], ["Mo", "1a", 0, 0, 0.4788], ["Mo", "1b", 0.5, 0.5, 0.2654], ["Al", "1b", 0.5, 0.5, 0.7106]], "relaxed_in": "r²SCAN", "starting_structure": "a calculated one from the Alexandria database"}, "values": {"unscreened_plasma_energy_of_free_electrons_eV": 3.22, "least_unscreened_plasma_energy_over_polarisations_eV": 1.98, "polarisation_of_plasmon_and_onset": "across c", "lowest_plasmon_eV": 16.93, "interband_onset_eV": null, "reflectance_percent": {"450 nm": 54, "550 nm": 60, "633 nm": 59, "650 nm": 59}, "permittivity_at_633_nm": {"ε1": 8.4, "ε2": 33}, "interband_ε2": {"0.5 eV": 21, "0.75 eV": 28, "1 eV": 37, "1.25 eV": 31, "1.5 eV": 32, "2 eV": 32, "3 eV": 20, "5 eV": 13}, "colour_CIELAB": {"L*": 81, "a*": -4, "b*": 4, "C*": 6}, "sunlight_absorbed_by_an_opaque_piece_percent": 43, "daylight_through_a_10_nm_film_percent": 13, "width_of_hyperbolic_range_eV": 0.0, "absorption_of_a_small_sphere_in_water_um2_per_um3": {"400 to 700 nm": 9.6, "700 to 1350 nm": 3.0}, "mean_interband_ε2_from_800_to_2500_nm": 31}, "ground_state": {"method": "r²SCAN", "program": "dft", "energy_above_hull_meV_per_atom": 56, "magnetic_order": "none"}, "notes_on_the_results": {"notes": ["The free electrons' plasma energy is 3.22 eV (3.7 across c and 2.0 along c). The plasmon is given for light polarised across c, where the crystal conducts best. That polarisation's ε₁ first rises through zero at 0.48 eV, but with an ε₂ of 38 that is too damped to count as a plasmon. The lowest zero that is sharp, or has little loss, is the plasmon at 16.93 eV.", "Up to 8 eV, the mean ε₂ of the transitions between bands has a local peak of 37 at 1.0 eV. For light polarised across c, the ε₂ of the transitions between bands is already over 1 at 0.3 eV, the lowest energy that is looked at, so no onset is given. A clear window, in which it stays under 1 just above the plasmon, is looked for only where the plasmon lies under 5 eV.", "The absorption of a small sphere of it in water has no strong, clear peak between 0.5 and 5 eV, but rises to 40 μm² per μm³ by 5 eV. The sphere's plasmon needs ε₁ near −3.5 and a small ε₂.", "From 2.69 eV to 3.98 eV, ε₁ is negative for one polarisation and positive for another, and that is the widest of several such stretches. But to count as hyperbolic it has to be larger in size than ε₂ in both, and no such range is 0.05 eV wide. Within that stretch it comes nearest at 3.48 eV, where ε is −5.1 + 17i across c and 7.6 + 20i along c."]}, "run_times": {"this_property": ["r²SCAN single point with independent-particle optics (4 atoms, 968 k-points, 484-point k-mesh for the optics, 58 bands, k·p interpolation between the k-points): 27 s on 4 vCPUs (AMD EPYC)."]}}